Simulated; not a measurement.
{"formula": "MgCd2Te3", "space_group": "Cc", "property": "Seebeck coefficient against doping and temperature", "of": {"carriers": "holes"}, "method": {"name": "Boltzmann equation at a constant relaxation time, on HSE06's bands with spin–orbit coupling, as our own script fitted them to its levels and r²SCAN's", "program": "The DFT code and BoltzTraP2 26.3.1", "known_error": "In our only tests with gaps over 1 eV in r²SCAN, on three oxides and TiCoSb, whose gaps reach 2.2 eV, it fell short of all 14 measured coefficients, typically by a third."}, "notes": ["BoltzTraP2 interpolated the bands from 226 k-points that symmetry leaves distinct, and misses further points near the edges by about 1 meV.", "Each mass is that of one parabolic band with as many holes and the same conductivity or Seebeck coefficient.", "The values without an axis are for grains of all orientations side by side. In so low a symmetry the axes are the conductivity's principal ones, which are found anew at each doping and temperature.", "While one sign of carrier conducts, the coefficient depends on how the relaxation time changes with energy, and not on its length. The second set of values has scattering in proportion to the density of states, which in doped crystals missed measurements by more, nearly always falling short, and sometimes had the wrong sign.", "The highest power factor is sought among the dopings of 10¹⁷ to 10²¹ per cm³ that give the coefficient the carriers' own sign, and leave the Fermi level within 0.5 eV of the gap.", "Doping only moves the Fermi level in the static crystal's bands, which is crude at 10²¹ per cm³. Phonon drag and polarons are left out, and whether the crystal can be so doped or so heated isn't calculated.", "The remaining notes are on the crystal's structure and ground state.", "The gap in r²SCAN+rVV10 is typically 20 to 30% too narrow, by our tests.", "With spin–orbit coupling a gap in r²SCAN+rVV10 is usually too narrow, so it needn't be nearer the real one than the gap without."], "structure": {"cell": {"a": 7.946, "b": 13.766, "c": 7.953, "beta": 109.47}, "sites": [["Mg", "4a", 0, 0.0829, 0], ["Cd", "4a", 0.0007, 0.2493, 0.5018], ["Cd", "4a", 0.0013, 0.4166, 0.0012], ["Te", "4a", 0.3715, 0.0836, 0.1244], ["Te", "4a", 0.3776, 0.2522, 0.6251], ["Te", "4a", 0.3784, 0.4189, 0.1291]], "relaxed_in": "r²SCAN+rVV10", "starting_structure": "a calculated one from the Alexandria database"}, "values": {"net_doping_per_cm3": [1e+18, 1e+19, 1e+20, 1e+21], "seebeck_coefficient_microvolt_per_K": {"300 K": [493, 298, 124, 35], "600 K": [586, 389, 201, 66], "900 K": [642, 444, 252, 91]}, "seebeck_coefficient_with_scattering_by_density_of_states_microvolt_per_K": {"300 K": [436, 245, 84, 13], "600 K": [529, 332, 148, 25], "900 K": [581, 384, 193, 41]}, "seebeck_coefficient_by_axis_microvolt_per_K": {"best conducting": {"300 K": [494, 298, 123, 34], "600 K": [587, 390, 202, 70], "900 K": [644, 446, 254, 97]}, "second": {"300 K": [492, 297, 124, 37], "600 K": [585, 388, 199, 65], "900 K": [643, 446, 253, 90]}, "third": {"300 K": [494, 298, 124, 34], "600 K": [587, 390, 202, 61], "900 K": [639, 441, 248, 85]}}, "conductivity_over_relaxation_time_1e18_per_ohm_m_s": {"300 K": [0.044, 0.44, 4.3, 35], "600 K": [0.042, 0.42, 4.1, 34], "900 K": [0.039, 0.39, 3.8, 32]}, "conductivity_over_relaxation_time_by_axis_1e18_per_ohm_m_s": {"best conducting": {"300 K": [0.044, 0.44, 4.3, 35], "600 K": [0.042, 0.42, 4.1, 34], "900 K": [0.039, 0.39, 3.8, 33]}, "second": {"300 K": [0.044, 0.44, 4.3, 35], "600 K": [0.042, 0.42, 4.0, 34], "900 K": [0.039, 0.39, 3.8, 32]}, "third": {"300 K": [0.044, 0.44, 4.2, 34], "600 K": [0.041, 0.41, 4.0, 33], "900 K": [0.038, 0.38, 3.7, 30]}}, "fermi_level_below_the_valence_band_top_eV": {"300 K": [-0.08, -0.02, 0.07, 0.31], "600 K": [-0.22, -0.1, 0.04, 0.3], "900 K": [-0.38, -0.2, -0.01, 0.29]}, "conductivity_mass_in_electron_masses": {"300 K": [0.64, 0.64, 0.66, 0.81], "600 K": [0.68, 0.68, 0.7, 0.84], "900 K": [0.73, 0.73, 0.74, 0.89]}, "seebeck_mass_in_electron_masses": {"300 K": [1.0, 1.0, 1.0, 1.2], "600 K": [1.0, 1.0, 1.0, 1.1], "900 K": [1.1, 1.1, 1.1, 1.1]}, "highest_power_factor_over_relaxation_time_1e10_W_per_m_K2_s": {"300 K": 6.6, "600 K": 18, "900 K": 31}, "doping_at_that_power_factor_per_cm3": {"300 K": 9e+19, "600 K": 3e+20, "900 K": 4e+20}, "seebeck_coefficient_at_that_power_factor_microvolt_per_K": {"300 K": 133, "600 K": 132, "900 K": 146}, "gap_of_these_bands_eV": 1.86}, "ground_state": {"method": "r²SCAN+rVV10", "program": "dft", "energy_above_hull_meV_per_atom": 2, "magnetic_order": "none"}, "notes_on_the_results": {"notes": ["The bands are r²SCAN's, corrected by a fit to HSE06's own levels at 36 k-points. Near the edges the fit misses a point that is left out of it by about 2 meV, on average.", "The bands have a gap of 1.86 eV, against a gap of 1.58 eV in r²SCAN with spin–orbit coupling.", "Within 0.3 eV of their top, the valence bands have maxima at Γ (one valley, shared by 2 bands)."]}, "run_times": {"this_property": ["r²SCAN single point, 2 runs (12 atoms): 16 s (3×3×3 k-mesh) and 43 s (96 k-points) on 4 vCPUs (Intel Xeon 6975P-C).", "r²SCAN single point with band energies, 2 runs (12 atoms, 3×3×3 k-mesh): 18 s (bands at 5 k-points) and 40 s (bands at 80 k-points) on 4 vCPUs.", "r²SCAN+SOC single point with band energies, 8 runs (12 atoms, 3×3×3 k-mesh): from 28 s (bands at 4 k-points) to 1.9 min (bands at 57 k-points) on 16 vCPUs, summing to 7.9 min.", "Gaussian-process model of a hybrid's correction to the bands, 3 runs: 1 to 3 s each on 4 vCPUs (AMD EPYC), summing to 6 s.", "HSE06+SOC single point with band energies, 4 runs (12 atoms, 12 k-points, light settings): from 2.8 min to 6.3 min (both of those: bands at 9 k-points) on 32 vCPUs, summing to 16 min.", "BoltzTraP2, band interpolation and Boltzmann transport (12 atoms, 14 bands, 226 irreducible k-points): 17 s on 4 vCPUs (AMD EPYC).", "BoltzTraP2, band interpolation and search for valleys (12 atoms, 14 bands, 226 irreducible k-points): 12 s on 4 vCPUs (AMD EPYC).", "Together these used 11 vCPU-hours."]}}